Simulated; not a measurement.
{"property": "hyperfine couplings of a paramagnetic defect, as ESR and ENDOR would see them", "host": "germanium", "formula": "Ge", "defect": "an interstitial H", "symbol": "H_i", "charge": 0, "spin_S": "1/2", "method": "Every coupling is calculated by DFT, and not measured, in the plane-wave PAW program VASP 6.6.1 (a patched build), with the tensors as in Szász, Hornos, Marsman and Gali (Phys. Rev. B 88, 075202). Each is under its method's name: the screened hybrid HSE06; DD-PBE0, an unscreened hybrid with a share of 1/ε∞ = 0.065 of exact exchange (with ε∞ from HSE06 in our DFT code); the meta-GGA r²SCAN; or the GGA PBEsol. With less exact exchange a trapped carrier tends to spread further. The cell has 216 sites, on the measured lattice (at 298 K, doi:10.1107/S0021889875010965), with one mean-value k-point, a cutoff of 400 eV and the PAW files Ge_GW and H. The starting structure and the spin came from an earlier search over sites, shapes and spins, in r²SCAN and HSE06 in our DFT code. HSE06 relaxed it at that spin, aiming at forces under 0.05 eV/Å. Each method was then made self-consistent at that one structure and spin, from HSE06's orbitals. To show the one k-point's error, which is probably smaller in the hybrids, PBEsol was also run on a 2×2×2 Monkhorst–Pack mesh. It leaves out the frozen core's polarisation at Ge. No quadrupole coupling is given for Ge, as the field gradient there depends too much on the PAW file or on spin–orbit coupling. The calculation is scalar-relativistic, with no spin–orbit coupling, and so has no g shift and no orbital term. It has no vibrations either. Nuclear spins, moments and abundances are from EasySpin's table, after Stone (IAEA INDC(NDS)-0658 and 0650).", "lab_check": "For nuclei other than transition-metal guests' own, the method passed its check against 73 measured couplings of 45 centres: HSE06's median error in a coupling's size was 7%, with 65 within 30%. DD-PBE0's was 7%, r²SCAN's 10% and PBEsol's 19%. HSE06's median error in 16 measured quadrupole couplings' sizes was 8%, and 58 of 71 centres had the point group of their source's model. Signs weren't checked, and many of the measured values were read from abstracts or from others' tables. Another 8 measured centres have no finished calculation.", "known_error": "In tests in HSE06 on a few centres, the largest coupling of the atom with the most spin changed by up to 7% in a cell twice as large (5 centres, in SiC, AlN, Si₃N₄ and HfO₂), by up to 3% with a higher cutoff and finer grids (9 centres), and by under 1% when relaxed further (10). In the first two of those tests, weaker couplings changed by up to 11% and 6%. All of those were at the Γ point. For five more centres in smaller cells of InGaZnO₄, In₂O₃ and ZnO, three of them at a mean-value point, the higher cutoff and finer grids changed none by over 4%. In narrower gaps the spin reaches further, and the errors are larger: for Se⁺ in Si, in PBEsol, 512 sites on a mesh changed the nearest Si's coupling by about 20%, and a weaker one by over a factor of two. Each PAW file was tested on a few small radicals or free ions, against all-electron X2C in PySCF in the same functional, with the coupling's operator by our own code. Each isotope below has VASP's error in a for the worst test with s-like spin, and for the worst with pure p or d spin, whose a comes from polarisation alone, where there was such a test. Those errors are percentages of the all-electron HSE06 value, and a positive one lies on the side away from zero. With p or d spin, much of r²SCAN's and PBEsol's difference from HSE06 in a is this error in the core's treatment, so b and the atoms' spins compare the functionals more fairly. The field gradients weren't tested in that way. Quadrupole couplings of B, Zn, Ga, Ge and In may be somewhat off. Searching 61 defects again, with three times the random moves, found a lower state at 7 of their 183 stable charges (4%).", "definitions": "Couplings are for H = S·A·I, with the state's whole spin S, and include the sign of the isotope's magnetic moment. The isotropic part a is the contact term. The axial part b is half of the dipolar principal value of largest size, so an axial tensor has a + 2b along its axis and a − b across it. At g = 2, 28.0 MHz splits a line by 1 mT. Vzz is the electric field gradient's principal value of largest size, and η is |Vxx − Vyy|/|Vzz|. In the methods other than HSE06, b and Vzz are from the principal values whose axes lie nearest to HSE06's. An atom's spin is the net spin, in electrons, of all the space that is nearer to it than to any other atom, so a vacancy's is shared among its neighbours. The parts by angular momentum are those within its PAW sphere, which misses much of a diffuse orbital and can take in some of a neighbour's. Places are in Å from the defect's middle. They and the axes are in the Cartesian frame of the primitive cell below. A small v is a vacancy.", "notes": ["In the search this charge was never the lowest, at any Fermi level in the gap, so it would be seen only out of equilibrium, as after light or irradiation.", "In HSE06 20% of the net spin lies on the half of the cell's atoms that are furthest from the defect and from its main spins, so its couplings probably depend on the cell's size.", "In PBEsol on the mesh a level is partly filled, or a filled one lies above an empty one, so there the state isn't a gapped ground state at this spin."], "structure_in_HSE06": {"in_words": "One H lies between the sites, with 2 Ge at 1.67 to 1.68 Å. Of the host's other atoms, these have drawn apart: Ge–Ge from 2.45 to 3.35 Å.", "atoms_as_element_x_y_z_spin": ["H 0.00 0.00 0.00 0.08", "Ge 0.96 -0.97 -0.97 0.16", "Ge -0.97 0.97 0.96 0.16", "Ge 2.19 0.72 -2.20 0.01", "Ge 2.20 -2.20 0.71 0.01", "Ge 0.71 2.20 2.20 0.01", "Ge -2.20 -0.72 2.19 0.01", "Ge -0.71 -2.20 -2.20 0.01", "Ge -2.20 2.20 -0.71 0.01"]}, "spin_on_all_atoms_by_element": {"HSE06": {"Ge": 0.92, "H": 0.08}, "DD-PBE0": {"Ge": 0.96, "H": 0.04}, "r²SCAN": {"Ge": 0.94, "H": 0.06}, "PBEsol": {"Ge": 0.97, "H": 0.03}, "PBEsol on the mesh": {"Ge": 0.98, "H": 0.02}}, "isotopes": {"¹H": {"I": "1/2", "γ/2π_MHz/T": 42.577, "natural_abundance_percent": 99.9885, "tests_on_radicals": {"with s-like spin": {"all_electron_a_in_HSE06_MHz": 1440, "VASP's_error_percent": {"HSE06": 0, "r²SCAN": 1, "PBEsol": 0}}}}, "⁷³Ge": {"I": "9/2", "γ/2π_MHz/T": -1.49, "Q_barn": -0.19, "natural_abundance_percent": 7.73, "tests_on_radicals": {"with s-like spin": {"all_electron_a_in_HSE06_MHz": -209, "VASP's_error_percent": {"HSE06": 1, "r²SCAN": -2, "PBEsol": 1}}, "with pure p spin": {"all_electron_a_in_HSE06_MHz": -60.2, "VASP's_error_percent": {"HSE06": -3, "r²SCAN": -14, "PBEsol": 0}}, "VASP's_error_in_b_in_HSE06_percent": 1}}}, "about_the_shells": "No symmetry was imposed on the runs. The approximate point group has those of the crystal's operations that keep the nearby atoms within 0.07 Å (0.2 Å in a flexible network, if its bonds match), and the main spins and their couplings within 15%, in HSE06 or on a mesh if one was run. Spins and tensors are averaged over it, since the supercell and its k-point often have less symmetry than the defect. Where they split like nuclei by more than that, the group found is too low. A shell is the nuclei of one element that lie about as far from the defect's middle and whose principal values match within about 5% of the largest, by symmetry or by chance. Its values are their mean, and its place, neighbours and axis are those of one of them. Only the defect's own atoms, those with the most spin and the most strongly coupled are given, and none that lies nearly as close to the defect's image in the next cell. The values are for one frozen structure, whose spin can be gathered on fewer atoms than ESR finds. A real centre that hops or tunnels between like distortions shows their average, and one on another of the host's sites may differ.", "approximate_point_group": "D3d", "shells": [{"nucleus": "¹H", "count": 1, "role": "the defect's own", "place_Å": "0.00 0.00 0.00", "from_the_nearest_atom_with_the_most_spin_Å": 1.67, "neighbours": "2 Ge at 1.67 to 1.68 Å", "spin_on_each_atom": {"HSE06": 0.08, "DD-PBE0": 0.038, "r²SCAN": 0.063, "PBEsol": 0.029, "PBEsol on the mesh": 0.023}, "spin_in_its_sphere_in_HSE06": {"s": -0.011, "p": 0.007}, "isotropic_a_MHz": {"HSE06": -46.5, "DD-PBE0": -15.0, "r²SCAN": -39.1, "PBEsol": -6.95, "PBEsol on the mesh": -5.19}, "axial_b_MHz": {"HSE06": 12.6, "DD-PBE0": 5.46, "r²SCAN": 9.99, "PBEsol": 3.84, "PBEsol on the mesh": 3.08}, "principal_values_in_HSE06_MHz": [-59.0, -59.0, -21.4], "axis_of_b_in_HSE06": "0.58 -0.58 -0.58"}, {"nucleus": "⁷³Ge", "count": 2, "role": "the one with the most spin in HSE06", "place_Å": "-0.97 0.97 0.96", "neighbours": "1 H at 1.68 Å and 3 Ge at 2.41 to 2.42 Å", "spin_on_each_atom": {"HSE06": 0.159, "DD-PBE0": 0.066, "r²SCAN": 0.123, "PBEsol": 0.047, "PBEsol on the mesh": 0.039}, "spin_in_its_sphere_in_HSE06": {"s": 0.02, "p": 0.102, "d": -0.001}, "isotropic_a_MHz": {"HSE06": -66.2, "DD-PBE0": -33.7, "r²SCAN": -52.5, "PBEsol": -26.2, "PBEsol on the mesh": -23.0}, "axial_b_MHz": {"HSE06": -10.5, "DD-PBE0": -4.36, "r²SCAN": -8.35, "PBEsol": -3.03, "PBEsol on the mesh": -2.48}, "principal_values_in_HSE06_MHz": [-87.1, -55.7, -55.7], "axis_of_b_in_HSE06": "0.58 -0.58 -0.58"}, {"nucleus": "⁷³Ge", "count": 6, "place_Å": "-0.71 -4.98 -4.98", "from_the_nearest_atom_with_the_most_spin_Å": 5.92, "neighbours": "4 Ge at 2.43 to 2.45 Å", "spin_on_each_atom": {"HSE06": 0.014, "DD-PBE0": 0.009, "r²SCAN": 0.012, "PBEsol": 0.008, "PBEsol on the mesh": 0.007}, "spin_in_its_sphere_in_HSE06": {"s": 0.005, "p": 0.004}, "isotropic_a_MHz": {"HSE06": -19.1, "DD-PBE0": -15.2, "r²SCAN": -17.9, "PBEsol": -13.5, "PBEsol on the mesh": -12.9}, "axial_b_MHz": {"HSE06": -0.43, "DD-PBE0": -0.18, "r²SCAN": -0.36, "PBEsol": -0.13, "PBEsol on the mesh": -0.08}, "principal_values_in_HSE06_MHz": [-20.0, -18.8, -18.5], "axis_of_b_in_HSE06": "0.77 0.45 0.45"}, {"nucleus": "⁷³Ge", "count": 6, "place_Å": "-0.72 3.59 3.58", "from_the_nearest_atom_with_the_most_spin_Å": 3.71, "neighbours": "4 Ge at 2.43 to 2.45 Å", "spin_on_each_atom": {"HSE06": 0.013, "DD-PBE0": 0.009, "r²SCAN": 0.011, "PBEsol": 0.008, "PBEsol on the mesh": 0.007}, "spin_in_its_sphere_in_HSE06": {"s": 0.003, "d": 0.002}, "isotropic_a_MHz": {"HSE06": -12.9, "DD-PBE0": -11.1, "r²SCAN": -12.5, "PBEsol": -10.1, "PBEsol on the mesh": -10.2}, "axial_b_MHz": {"HSE06": 0.28, "DD-PBE0": 0.12, "r²SCAN": 0.26, "PBEsol": 0.08, "PBEsol on the mesh": 0.06}, "principal_values_in_HSE06_MHz": [-13.5, -13.0, -12.4]}, {"nucleus": "⁷³Ge", "count": 6, "place_Å": "-0.71 6.38 6.38", "from_the_nearest_atom_with_the_most_spin_Å": 7.66, "neighbours": "4 Ge at 2.44 to 2.45 Å", "spin_on_each_atom": {"HSE06": 0.007, "DD-PBE0": 0.007, "r²SCAN": 0.008, "PBEsol": 0.006, "PBEsol on the mesh": 0.006}, "spin_in_its_sphere_in_HSE06": {"s": 0.002, "p": 0.002}, "isotropic_a_MHz": {"HSE06": -8.05, "DD-PBE0": -9.54, "r²SCAN": -9.14, "PBEsol": -9.23, "PBEsol on the mesh": -8.97}, "axial_b_MHz": {"HSE06": -0.12, "DD-PBE0": -0.04, "r²SCAN": -0.1, "PBEsol": -0.02, "PBEsol on the mesh": -0.04}, "principal_values_in_HSE06_MHz": [-8.3, -7.94, -7.91], "axis_of_b_in_HSE06": "0.86 -0.36 -0.36"}, {"nucleus": "⁷³Ge", "count": 12, "place_Å": "-3.54 0.70 -2.12", "from_the_nearest_atom_with_the_most_spin_Å": 4.02, "neighbours": "4 Ge at 2.45 Å", "spin_on_each_atom": {"HSE06": 0.002, "DD-PBE0": 0.003, "r²SCAN": 0.003, "PBEsol": 0.004, "PBEsol on the mesh": 0.004}, "spin_in_its_sphere_in_HSE06": {"s": 0.001}, "isotropic_a_MHz": {"HSE06": -5.19, "DD-PBE0": -7.79, "r²SCAN": -6.34, "PBEsol": -8.05, "PBEsol on the mesh": -8.19}, "axial_b_MHz": {"HSE06": 0.06, "DD-PBE0": 0.03, "r²SCAN": 0.05, "PBEsol": 0.02, "PBEsol on the mesh": -0.02}, "principal_values_in_HSE06_MHz": [-5.29, -5.21, -5.07], "axis_of_b_in_HSE06": "0.05 0.82 0.57"}, {"nucleus": "⁷³Ge", "count": 6, "place_Å": "6.36 2.12 2.12", "from_the_nearest_atom_with_the_most_spin_Å": 6.95, "neighbours": "4 Ge at 2.45 Å", "spin_on_each_atom": {"HSE06": 0.002, "DD-PBE0": 0.004, "r²SCAN": 0.003, "PBEsol": 0.004, "PBEsol on the mesh": 0.004}, "spin_in_its_sphere_in_HSE06": {"s": 0.001}, "isotropic_a_MHz": {"HSE06": -3.32, "DD-PBE0": -5.96, "r²SCAN": -4.46, "PBEsol": -6.39, "PBEsol on the mesh": -6.69}, "axial_b_MHz": {"HSE06": -0.04, "DD-PBE0": -0.04, "r²SCAN": -0.04, "PBEsol": -0.03, "PBEsol on the mesh": -0.01}, "principal_values_in_HSE06_MHz": [-3.39, -3.3, -3.26]}, {"nucleus": "⁷³Ge", "count": 6, "place_Å": "-6.36 -4.95 -4.95", "from_the_nearest_atom_with_the_most_spin_Å": 9.24, "neighbours": "4 Ge at 2.45 Å", "spin_on_each_atom": {"HSE06": 0.001, "DD-PBE0": 0.003, "r²SCAN": 0.002, "PBEsol": 0.004, "PBEsol on the mesh": 0.004}, "spin_in_its_sphere_in_HSE06": {"s": 0.001}, "isotropic_a_MHz": {"HSE06": -3.2, "DD-PBE0": -6.35, "r²SCAN": -4.64, "PBEsol": -6.76, "PBEsol on the mesh": -7.15}, "axial_b_MHz": {"HSE06": -0.02, "DD-PBE0": -0.03, "r²SCAN": -0.03, "PBEsol": -0.02, "PBEsol on the mesh": -0.01}, "principal_values_in_HSE06_MHz": [-3.24, -3.19, -3.16]}], "agreement_between_methods": {"about": "Each is against HSE06. The overlap is 1 − Σ|s − s′|/Σ(|s| + |s′|) over all atoms, and is 1 where their spins are the same. The counts and the mean are over the shells above that have a principal value of 5 MHz or more in HSE06, and the mean is of the changes' sizes, in the principal value whose axis lies nearest to that of HSE06's largest.", "DD-PBE0": {"overlap_of_the_atoms'_spins": 0.7, "shells_with_the_same_sign_of_a": "6 of 6", "same_strongest_shell": true, "mean_change_in_the_largest_principal_value_percent": 36}, "r²SCAN": {"overlap_of_the_atoms'_spins": 0.87, "shells_with_the_same_sign_of_a": "6 of 6", "same_strongest_shell": true, "mean_change_in_the_largest_principal_value_percent": 14}, "PBEsol": {"overlap_of_the_atoms'_spins": 0.63, "shells_with_the_same_sign_of_a": "6 of 6", "same_strongest_shell": true, "mean_change_in_the_largest_principal_value_percent": 44}}, "host_crystal": {"space_group": "Fd-3m", "primitive_cell_Å": ["0.0000 2.8289 -2.8289", "-2.8285 -2.8288 0.0000", "0.0000 2.8289 2.8289"], "supercell_matrix": [[3, 6, 3], [3, 0, 3], [3, 0, -3]], "nearest_image_Å": 17}, "run_times": ["a rough start in PBEsol or PBEsol+U, an HSE06 relaxation, and the couplings in HSE06 and then in the three other methods, and in PBEsol on a mesh, in VASP (217 atoms): 12,918 s on 32 vCPUs (AMD EPYC)."]}